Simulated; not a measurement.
{"formula": "In2Cr3F8", "space_group": "P-1", "property": "magnetic ordering temperature, exchange couplings and magnons", "method": {"name": "r²SCAN+U+rVV10 (U = 1 eV on Cr) fit to collinear orders' energies, with a classical Monte Carlo", "program": "The DFT code and UppASD 6.0.2", "known_error": "On oxides and fluorides with a U it was mostly too low, and came within a quarter of the measured ordering temperature for 7 of 9 in our first test but only 1 of 11 in a second, where it gave 0.1 to 2 times the measured one, and it was far too high for a ferromagnetic iodide."}, "notes": ["The couplings are from the energies of collinear orders, with the relaxed crystal held. 25 runs were made, in cells of up to 26 atoms. The k-meshes have 24 to 48 points.", "The Curie–Weiss temperature is much rougher than an ordering temperature, and can have the wrong sign where couplings compete.", "A coupling's neighbours are the number of such pairs that an atom of its first site has, on average.", "With the same couplings, quantum spins S would have mean-field and Curie–Weiss temperatures (S + 1)/S times as large as these classical ones.", "With a U the couplings and magnons may still be too strong. Classical spins order too low, which can hide that in the temperature.", "An element's sites are numbered as they come in the structure.", "The remaining notes are on the crystal's structure and ground state.", "In our tests on five chlorides and bromides, the gap in r²SCAN with a U was up to 1.5 eV too narrow. We have tested no fluoride, whose gap may be several eV too narrow.", "r²SCAN+U+rVV10 can choose the wrong magnetic order, or give one to a crystal that really has none."], "caution": "The crystal's structure or ground state is in some doubt; see the notes after the results.", "structure": {"cell": {"a": 5.44, "b": 5.856, "c": 7.681, "alpha": 66.29, "beta": 84.86, "gamma": 77.6}, "sites": [["In", "2i", 0.0996, 0.678, 0.5995], ["Cr", "1a", 0, 0, 0], ["Cr", "2i", 0.4672, 0.2513, 0.0614], ["F", "2i", 0.203, 0.8902, 0.8048], ["F", "2i", 0.1727, 0.3642, 0.9003], ["F", "2i", 0.3339, 0.8628, 0.1306], ["F", "2i", 0.2896, 0.3027, 0.2722]], "relaxed_in": "r²SCAN+U+rVV10 (U = 1 eV on Cr)", "starting_structure": "a calculated one from the Alexandria database"}, "values": {"neel_temperature_K": null, "mean_field_temperature_K": null, "curie_weiss_temperature_K": -671, "model_keeps_the_order": true, "magnon_bandwidth_meV": null, "mean_spins_with_what_they_induce_μB": {"Cr1": 4.0, "Cr2": 4.0}, "chief_couplings": [{"pair": "Cr2–Cr2", "distance_Å": 2.77, "neighbours": 1, "spins": "opposed", "J_meV": -257.1}, {"pair": "Cr2–Cr2", "distance_Å": 3.38, "neighbours": 1, "spins": "opposed", "J_meV": 1.8}, {"pair": "Cr2–Cr2", "distance_Å": 5.24, "neighbours": 1, "spins": "parallel", "J_meV": 0.11}, {"pair": "Cr2–Cr2", "distance_Å": 5.86, "neighbours": 2, "spins": "parallel", "J_meV": 0.07}, {"pair": "Cr1–Cr2", "distance_Å": 3.04, "neighbours": 2, "spins": "opposed", "J_meV": -3.6}, {"pair": "Cr1–Cr2", "distance_Å": 3.35, "neighbours": 2, "spins": "parallel", "J_meV": 2.2}, {"pair": "Cr1–Cr2", "distance_Å": 4.43, "neighbours": 2, "spins": "parallel", "J_meV": -0.08}, {"pair": "Cr1–Cr2", "distance_Å": 5.6, "neighbours": 2, "spins": "opposed", "J_meV": -1.2}, {"pair": "Cr1–Cr1", "distance_Å": 5.44, "neighbours": 2, "spins": "opposed", "J_meV": -0.06}]}, "ground_state": {"method": "r²SCAN+U+rVV10", "program": "dft", "energy_above_hull_meV_per_atom": 148, "magnetic_order": "antiferromagnetic"}, "notes_on_the_results": {"notes": ["They are fitted to E = −Σ J e·e over pairs of unit vectors, so a positive J favours parallel spins. There are 16 couplings, out to 7.1 Å, which take in those of longer bonds. Of the couplings, 7 are too small to tell from none, and taken as none. The fit has no separate term for 2 bonds within that reach. The fit misses the energies by 0.02 meV per spin, where those energies span 180 meV per spin.", "All of one atom's couplings add up to: Cr1 +13.9, Cr2 +262 meV. In such a sum each counts as positive where it favours this order. In the model, parallel spins lie 177 meV per spin above this order, with the structure held.", "In the model this order is stable against every small turn, so no spiral, canting or other order lies lower.", "In a classical Monte Carlo (UppASD) it is disordered even at a twenty-fifth of the 1000 K of mean field, so no ordering temperature or magnons are given. Its couplings of over a twentieth of the strongest join the spins only into small groups.", "The remaining notes are on the crystal's structure and ground state.", "The crystal's relaxation moved far from the starting structure.", "The lowest calculated mixture of competing phases rests on the fitted energy of Cr, with which that metal's compounds are usually off by 0.1 eV for each of its atoms, and seldom by over 0.3. Alloys and other metal-rich compounds of Cr are left out in r²SCAN+U+rVV10, and one of them might lower the mixture."]}, "run_times": {"this_property": ["r²SCAN+U+rVV10 single point, 25 runs (spin-polarised): from 10 s to 21 s (both of those: 26 atoms, 24 k-points) on 16 vCPUs, summing to 6.1 min.", "UppASD, classical Heisenberg Monte Carlo temperature scan with the model's ground state and spin waves (6 spins and 28 couplings per cell, supercells of some thousands of spins): 8 s on 16 vCPUs (AMD EPYC).", "Together these used 99 vCPU-minutes."]}}